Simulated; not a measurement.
{"formula": "GaAl3N4", "space_group": "Pmn2_1", "property": "point defect", "of": {"defect": "N vacancy", "site": ["N", "4b", 0.2444, 0.6631, 0.3758]}, "method": {"name": "HSE06 supercell at one k-point, with the atoms held where r²SCAN left them after a search in PBEsol, and corrected for its size", "program": "VASP 6.6.1, with our DFT code for the band gap and the permittivities, and pydefect 0.10.1 for the correction", "known_error": "Seven anion vacancies' levels were 0.5 eV from measured ones on average."}, "notes": ["VASP then ran HSE06 on six of the defect's structures and on the perfect cell, with the atoms held. Those are the states that were stable in r²SCAN or might become so, and the hybrid hasn't tested any other charge. The valence-band top is the perfect cell's highest level, moved by r²SCAN's step from its k-point to the true top, and the gap of 5.0 eV is HSE06's by our DFT code.", "The remaining notes are on the crystal's structure and ground state.", "The gap in r²SCAN is typically 20 to 30% too narrow, by our tests."], "caution": "Some of these results are doubtful; see the notes after them.", "structure": {"cell": {"a": 6.248, "b": 5.41, "c": 5.039}, "sites": [["Ga", "2a", 0, 0.1661, 0], ["Al", "2a", 0, 0.8314, 0.4996], ["Al", "4b", 0.2499, 0.3339, 0.4995], ["N", "2a", 0, 0.1651, 0.3899], ["N", "2a", 0, 0.8248, 0.876], ["N", "4b", 0.2444, 0.6631, 0.3758]], "relaxed_in": "r²SCAN", "starting_structure": "a calculated one from the Alexandria database"}, "values": {"host_band_gap_eV": 4.96, "stable_charges": [3, 2, 1, 0, -1], "transition_levels": [{"charges": "+3/+2", "above_valence_band_eV": 0.73, "below_conduction_band_eV": 4.23}, {"charges": "+2/+1", "above_valence_band_eV": 0.78, "below_conduction_band_eV": 4.18}, {"charges": "+1/0", "above_valence_band_eV": 3.93, "below_conduction_band_eV": 1.04}, {"charges": "0/-1", "above_valence_band_eV": 4.36, "below_conduction_band_eV": 0.6}]}, "ground_state": {"method": "r²SCAN", "program": "our DFT code", "energy_above_hull_meV_per_atom": 2, "magnetic_order": "none"}, "notes_on_the_results": {"notes": ["Charges from +3 to −3 were calculated, in a supercell of 64 atoms whose images lie 9.7 Å apart. There, at one mean-value k-point, away from Γ, VASP relaxed 21 defect structures with PBEsol, and then, with r²SCAN, the best at each charge that the defect held. A relaxation stops, often at its first step in the second functional, once it is predicted to gain under 4 meV more in the first or 8 meV in the second, and that gain is counted. One that runs out of steps may have up to 50 meV left. The size correction (after Kumagai and Oba) uses a static permittivity of 8.1 to 9.4 by axis. Of three sites it is on the one that is lowest at a charge of +3, by 0.04 and 0.26 eV in PBEsol. Its other charges were started only there, and on another site its levels may differ.", "As the Fermi level rises through the gap, the defect's charge goes from +3 to +2, then +1, then 0, then −1. (+3/+2) lies 0.73 eV above the valence-band top and 4.23 eV below the conduction-band bottom. (+2/+1) lies 0.78 eV above the valence-band top and 4.18 eV below the conduction-band bottom. (+1/0) lies 3.93 eV above the valence-band top and 1.04 eV below the conduction-band bottom. (0/−1) lies 4.36 eV above the valence-band top and 0.60 eV below the conduction-band bottom.", "Counting from the valence-band top, the study from r²SCAN's energies, in the same gap, has (+3/+2) at 0.73 eV; (+2/+1) at 0.88 eV; (+1/0) at 3.90 eV; (0/−1) at 4.46 eV.", "At a charge of +3, its 3 nearest Al (at first 1.89 Å away) move about 0.5 Å outwards, and its nearest Ga (at first 1.95 Å away) moves about 0.4 Å outwards. At a charge of +2, with one unpaired electron, its 3 nearest Al (at first 1.89 Å away) move by 0.2 to 0.4 Å outwards, and its nearest Ga (at first 1.95 Å away) moves about 0.15 Å outwards. At a charge of +1, its 3 nearest Al (at first 1.89 Å away) move about 0.1 Å outwards, and its nearest Ga (at first 1.95 Å away) moves about 0.1 Å inwards. At a charge of 0, with one unpaired electron and 35% of the atoms' spin on one Ga, its 3 nearest Al (at first 1.89 Å away) move by under 0.05 Å on average, and its nearest Ga (at first 1.95 Å away) moves about 0.05 Å inwards. At a charge of −1, its 3 nearest Al (at first 1.89 Å away) move about 0.1 Å inwards, and its nearest Ga (at first 1.95 Å away) moves about 0.1 Å inwards.", "The charge +2 is stable by only 0.03 eV, which is within this method's error, so it may not be stable at all. HSE06 often makes so wide a gap too narrow, by a few tenths of an eV or, in the widest, by over 2 eV, so levels may lie further from one edge or both than is given, and one just inside the true gap may be missed."]}, "run_times": {"this_property": ["Our DFT code, r²SCAN single point (16 atoms, 54 k-points): 5 s on 4 vCPUs (AMD EPYC).", "Our DFT code, HSE06 single point (16 atoms, 36 k-points): 19 s on 16 vCPUs (AMD EPYC).", "Our DFT code, r²SCAN single point with band energies (16 atoms, 108 k-points, bands at 4 k-points): 7 s on 4 vCPUs (AMD EPYC).", "Our DFT code, r²SCAN DFPT Γ-point phonons, permittivity and Born charges with their ground state (16 atoms, 54 k-points, further k-points of its own for the field's response): 25 s on 16 vCPUs (AMD EPYC).", "pydefect, finite-size charge corrections, 29 runs: 2 to 3 s each on 4 vCPUs, summing to 65 s.", "Its runs, timed or not, include those on the perfect crystal, and the semilocal search for the defect's structures."]}}